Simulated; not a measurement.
{"formula": "Cs2TiPo3O12", "space_group": "R-3m", "property": "spin–orbit splittings at the band edges", "method": {"name": "r²SCAN with spin–orbit coupling", "program": "dft", "known_error": "In our tests on 11 semiconductors with no atom heavier than tellurium, r²SCAN's split-off energies were typically 5% under the measured ones (in Carrier and Wei, arXiv:cond-mat/0403409), while its gaps are usually too narrow, and its spin splittings have had only one test against measurement (Sakano et al., arXiv:1205.3005)."}, "notes": ["The bands, and so the gap, were made self-consistent with spin–orbit coupling, with no atom moved.", "The crystal has an inversion, which with time reversal keeps every level twofold, so no band's spins are split.", "Coordinates of k are in the reciprocal axes of the conventional cell.", "The remaining notes are on the crystal's structure and ground state.", "Nearly all the compounds of Po from which the hull is built are copies of like elements' compounds, so a missing competing phase is likelier than usual."], "caution": "The crystal's structure or ground state is in some doubt; see the notes after the results.", "structure": {"cell": {"a": 7.567, "c": 17.956}, "sites": [["Cs", "6c", 0, 0, 0.3683], ["Ti", "3a", 0, 0, 0], ["Po", "9d", 0.5, 0, 0.5], ["O", "18h", 0.1237, 0.8763, 0.9399], ["O", "18h", 0.1321, 0.8679, 0.1971]], "relaxed_in": "r²SCAN", "starting_structure": "a guess, made by putting other elements into another crystal's structure, with its cell estimated from like compounds, by learned potentials and a fit to DFT's volumes"}, "values": {"r²SCAN_gap_without_the_coupling_eV": 0.65, "r²SCAN_gap_with_the_coupling_eV": 0.69, "valence_top_at": "near k = (0.29, 0.01, 1.34)", "conduction_bottom_at": "Γ", "valence_spin_splitting_meV": 0, "valence_spin_splitting_coefficient_α_eV_Å": 0, "conduction_spin_splitting_meV": 0, "conduction_spin_splitting_coefficient_α_eV_Å": 0}, "ground_state": {"method": "r²SCAN", "program": "dft", "energy_above_hull_meV_per_atom": 62, "magnetic_order": "none"}, "notes_on_the_results": {"notes": ["Without the coupling, neither edge is a threefold level that lies clear of the other bands, so no split-off energy is given.", "The remaining notes are on the crystal's structure and ground state.", "Spin–orbit coupling narrows the gap in r²SCAN little, if at all. In our tests on such compounds of Pb, Bi or Po, that gap was typically 20 to 30% narrower than HSE06's, which may itself be too wide."]}, "run_times": {"this_property": ["r²SCAN+SOC single point with band energies (18 atoms, 4×4×4 k-mesh, with a search for the band edges over many further k-points): 6.3 min on 16 vCPUs (Intel Xeon)."]}}